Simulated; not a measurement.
{"formula": "Ag2Zn(SCN)4", "space_group": "C2/c", "property": "relaxed structure and formation energy", "method": {"name": "r²SCAN", "program": "dft", "known_error": "On compounds other than oxides and halides in our tests, it missed measured formation enthalpies by 0.06 eV per atom and volumes by 1.6% on average. Its competing phases and elements may have used any of our builds. Put on one zero, their energies agreed within 0.13 meV per atom in nine of ten, but about one magnetic run in fifty ended in another state."}, "notes": ["A learned potential took the relaxation's first steps, and DFT finished it. No distortion of lower symmetry was looked for, except any that an order of spins or orbitals brings, so the crystal may be unstable against one.", "The hull is built from a list of measured and predicted phases of these elements, in the same method. Most of those were relaxed by a learned potential and then loosely by DFT, which in a few left the potential's cell as it was.", "In our tests the cohesive energies of 22 transition metals missed by 0.4 eV per atom on average, and a compound carries its elements' errors in proportion.", "A label such as C1 counts that element's sites, in the structure's order.", "Our list of phases has no other structure of this formula, so none was compared.", "r²SCAN puts Cu's and Ag's filled d levels too high, so such a compound's gap is typically 0.6 to 1.1 eV too narrow, and can close."], "values": {"formation_energy_eV_per_atom": 0.088, "energy_above_hull_meV_per_atom": 253, "cohesive_energy_eV_per_atom": 4.49, "band_gap_eV": 3.45, "gap_is_direct": false, "least_direct_gap_eV": 3.5, "density_g_per_cm3": 2.81, "volume_Å3_per_atom": 20.23, "magnetic_order": "none", "dimensions_of_bonding": 3, "is_polar": false, "nearest_neighbours_Å": {"C–N": 1.16, "C–S": 1.63, "Zn–N": 1.95, "Ag–S": 2.56}, "neighbours": {"Ag": "4 S (2 at 2.56, 1 at 2.63 and 1 at 2.65 Å) [AgS₄, with angles of 97 to 135°]", "Zn": "4 N at 1.95 Å [ZnN₄ tetrahedron, angles 102 to 119°]", "C1 and C2": "1 N at 1.16 to 1.17 Å and 1 S at 1.63 to 1.64 Å (N–C–S 178 to 179°)", "N1 and N2": "1 C at 1.16 to 1.17 Å and 1 Zn at 1.95 Å (C–N–Zn 154 to 165°)", "S1 and S2": "1 C at 1.63 to 1.64 Å and 2 Ag at 2.56 to 2.65 Å"}, "lowest_mixture_of_other_formulas": [{"formula": "N2", "space_group": "Pa-3", "share_of_atoms": 0.267, "formation_energy_eV_per_atom": -0.016, "structure_is_from": "the Materials Project"}, {"formula": "AgS2", "space_group": "Pa-3", "share_of_atoms": 0.267, "formation_energy_eV_per_atom": -0.08, "structure_is_by_analogy": true}, {"formula": "C", "share_of_atoms": 0.267}, {"formula": "ZnS", "space_group": "F-43m", "share_of_atoms": 0.133, "formation_energy_eV_per_atom": -0.982, "structure_is_from": "the Materials Project"}, {"formula": "Ag2S", "space_group": "Cmcm", "share_of_atoms": 0.067, "formation_energy_eV_per_atom": -0.125, "structure_is_from": "the Materials Project"}], "energy_above_that_mixture_meV_per_atom": 253}, "measured": ["Measured at 178 K: a = 19.720 Å, b = 7.703 Å, c = 7.753 Å and β = 96.57° (Jones and Bembenek, Acta Crystallographica C, 1992; COD 2000803). The relaxed volume is 3.7% larger. In the measured cell, the relaxed fractional coordinates put every atom within 0.10 Å of its measured place.", "Measured: volume 19.50 Å³/atom (178 K, diffraction)."], "structure": {"cell": {"a": 19.701, "b": 7.784, "c": 7.963, "beta": 96.39}, "sites": [["Ag", "8f", 0.2038, 0.0964, 0.2623], ["Zn", "4e", 0, 0.6658, 0.25], ["C", "8f", 0.082, 0.0637, 0.9613], ["C", "8f", 0.1272, 0.4673, 0.1627], ["N", "8f", 0.0447, 0.8245, 0.4173], ["N", "8f", 0.0743, 0.477, 0.6869], ["S", "8f", 0.134, 0.0926, 0.5256], ["S", "8f", 0.201, 0.391, 0.1201]], "relaxed_in": "r²SCAN", "before_relaxation": {"source": "a measured one from the Crystallography Open Database", "space_group": "C2/c", "cell": {"a": 19.72, "b": 7.703, "c": 7.753, "beta": 96.57}, "sites": [["Ag", "8f", 0.2053, 0.0958, 0.2676], ["Zn", "4e", 0, 0.6648, 0.25], ["C", "8f", 0.0814, 0.0582, 0.9664], ["C", "8f", 0.1265, 0.4629, 0.1583], ["N", "8f", 0.0453, 0.8275, 0.4213], ["N", "8f", 0.0744, 0.4822, 0.6858], ["S", "8f", 0.1329, 0.1022, 0.5325], ["S", "8f", 0.2006, 0.3875, 0.1103]]}}, "notes_on_the_results": {"notes": ["Through its 4 S, Ag shares corners with 4 Ag (Ag–S–Ag 107 to 115°). Through its 4 N, Zn shares no corner. That count leaves out C.", "The formation energy is relative to fcc Ag, hcp Zn, graphite, N₂ molecules and orthorhombic S₈.", "The relaxed crystal is itself among the listed phases, one from the Materials Project, and the Materials Project or the COD lists a sample in its space group.", "No moments survive from a start with parallel spins.", "The band gap is indirect, from the zone-boundary point k = (0.5, 0.5, 0) to the zone-boundary point k = (1, 0, 0). The least direct gap lies at a point near k = (0.56, 0, −0.02). Here k is in the reciprocal axes of the conventional cell."]}, "run_times": {"relaxation_and_ground_state": ["r²SCAN single point (30 atoms, 15 k-points, spin-polarised): 12 s on 16 vCPUs (Intel Xeon).", "r²SCAN single point (30 atoms, 75 k-points): 40 s on 4 vCPUs (Intel Xeon).", "r²SCAN relaxation (30 atoms, 15 k-points, 5 steps): 23 s on 4 vCPUs (AMD EPYC 9R45).", "r²SCAN single point with band energies, 4 runs (30 atoms, 15 k-points): from 30 s (bands at 50 k-points) to 37 s (bands at 22 k-points) on 4 vCPUs, summing to 2.2 min.", "Together these used 16 vCPU-minutes."]}}